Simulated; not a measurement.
{"formula": "Cu2ZnSiTe4", "space_group": "I-42m", "property": "Raman spectrum", "method": {"name": "harmonic modes at Γ, from force constants by displacements in r²SCAN+rVV10, and Born charges and Raman tensors by perturbation theory in r²SCAN, with Placzek's formula for a powder's areas at 532 nm and 300 K, off resonance", "program": "The DFT code, with our own scripts for the modes, their symmetries and their areas", "known_error": "In our tests on 40 insulators, half of 110 measured Raman lines were met within 1.4%, and nine in ten within 7%."}, "notes": ["Strongest means of largest area. Widths aren't calculated, and a narrow line may stand taller.", "Stability away from Γ wasn't calculated.", "The values leave out spin–orbit coupling.", "The remaining notes are on the crystal's structure and ground state.", "r²SCAN+rVV10 puts Cu's and Ag's filled d levels too high, so such a compound's gap is typically 0.6 to 1.1 eV too narrow, and can close.", "With spin–orbit coupling a gap in r²SCAN+rVV10 is usually too narrow, so it needn't be nearer the real one than the gap without."], "caution": "Some of these results are doubtful; see the notes after them.", "values": {"lines_allowed_by_symmetry": 14, "strongest_line_cm-1": null, "strongest_line_percent_of_area": null, "strongest_line_efficiency_1e-9_per_cm_per_sr": null, "total_efficiency_1e-9_per_cm_per_sr": null, "lines": [{"frequency_cm-1": 55, "symmetry": "E", "area_percent_of_strongest": null, "kinetic_energy_and_motion": "Te 58%, Cu 21%, Zn 20%"}, {"frequency_cm-1": 71, "symmetry": "B1", "area_percent_of_strongest": null, "kinetic_energy_and_motion": "Cu 57%, Te 43%"}, {"frequency_cm-1": 86, "symmetry": "E", "area_percent_of_strongest": null, "kinetic_energy_and_motion": "Te 66%, Cu 26%"}, {"frequency_cm-1": 136, "symmetry": "A1", "area_percent_of_strongest": null, "kinetic_energy_and_motion": "Te 100%"}, {"frequency_cm-1": 153, "symmetry": "A1", "area_percent_of_strongest": null, "kinetic_energy_and_motion": "Te 100%"}, {"frequency_cm-1": 155, "symmetry": "E", "area_percent_of_strongest": null, "kinetic_energy_and_motion": "Zn 43%, Cu 42%"}, {"frequency_cm-1": 175, "symmetry": "E", "area_percent_of_strongest": null, "kinetic_energy_and_motion": "Te 41%, Cu 33%, Zn 25%; stretches Cu–Te"}, {"frequency_cm-1": 184, "symmetry": "E", "area_percent_of_strongest": null, "kinetic_energy_and_motion": "Cu 60%, Te 40%; stretches Cu–Te"}, {"frequency_cm-1": 324, "symmetry": "E", "area_percent_of_strongest": null, "kinetic_energy_and_motion": "Si 89%; stretches Si–Te"}, {"frequency_cm-1": 352, "symmetry": "B2", "area_percent_of_strongest": null, "kinetic_energy_and_motion": "Si 88%; stretches Si–Te"}], "other_lines_cm-1": [86, 156, 185, 189], "optical_modes_by_where_symmetry_allows_them": {"Raman": "2A1 + 2B1", "Raman and infrared": "4B2 + 6E", "neither Raman nor infrared": "A2"}, "mean_electronic_permittivity": 11.13}, "structure": {"cell": {"a": 5.948, "c": 11.838}, "sites": [["Cu", "4d", 0, 0.5, 0.25], ["Zn", "2a", 0, 0, 0], ["Si", "2b", 0, 0, 0.5], ["Te", "8i", 0.2423, 0.2423, 0.3703]], "relaxed_in": "r²SCAN+rVV10", "starting_structure": "a calculated one from the Materials Project"}, "ground_state": {"method": "r²SCAN+rVV10", "program": "dft", "energy_above_hull_meV_per_atom": 9, "magnetic_order": "none"}, "notes_on_the_results": {"notes": ["Of the 14 lines, 10 are described in full.", "In r²SCAN+rVV10 the least direct gap is only 0.60 eV, which is too small for us to rely on a response of third order. So the lines' areas are unsettled, and nothing that rests on them counts as a value.", "By the unsettled areas, the line of largest area, at 153 cm⁻¹ and of symmetry A1, has an efficiency of 26038 × 10⁻⁹ per cm and steradian, and 48% of the area of all the transverse lines. Together, they have 54691 in the same unit.", "The Raman tensors hadn't quite settled with the k-points and the real-space grids. The DFT code bounds their error by 15% of the largest entry, and a strength goes as their square.", "With a least direct gap of only 0.60 eV in r²SCAN+rVV10, the Raman strengths are rough, and in our test a gap of 1.2 eV gave ZnO the wrong strongest line. They grow fast as a gap narrows, so any error in the gap shows in them, and a laser of 2.33 eV that is near the real gap, or above it, gives other strengths, by resonance.", "Polar modes are given at their transverse frequencies, with only the Raman area that is scattered near those. Their longitudinal and oblique waves scatter at other frequencies, up to 358 cm⁻¹, and are left out of the lines, the total and the shares."]}, "run_times": {"this_property": ["r²SCAN+rVV10 finite-difference Γ-point phonons with their ground state (8 atoms, 200 k-points): 4.2 min on 16 vCPUs (Intel Xeon).", "r²SCAN DFPT permittivity and Born charges with their ground state (8 atoms, 200 k-points, 1,344-point k-mesh for the field's response in a reduced basis): 8.1 min on 16 vCPUs (AMD EPYC).", "r²SCAN DFPT Raman tensors and χ⁽²⁾ with their ground state, 2 runs (8 atoms, 1,200-point k-mesh for the field's response in a reduced basis): 55 min (5×5×5 k-mesh) and 2.3 h (4×4×4 k-mesh) on 16 vCPUs (AMD EPYC).", "Together these used 55 vCPU-hours."]}}